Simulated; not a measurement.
{"formula": "SrAu2In2", "space_group": "I4/mmm", "property": "orbital make-up of the electronic states", "method": {"name": "r²SCAN, with Löwdin's projections of the states", "program": "our DFT code", "known_error": "In our tests on 61 crystals, our DFT code and VASP agreed within 0.05 eV on a centre and 1 point on a share nine times in ten, but another choice of orbitals often changes a share by 10 to 60% of itself, and typically moves a centre by 0.1 eV, or by 0.3 for an early metal's d and 0.7 for a metal's p."}, "notes": ["Our DFT code projects the states on free atoms' orbitals, made orthogonal by Löwdin's method, and our own script averages over energy, so counts and shares are approximate.", "A shell's centre is the mean energy of the middle 80% of its filled states, over all its element's atoms, and its marks are the means around their 10% and 90% points. Its count includes its share of the bonds, so a formally empty shell has one too.", "Energies are from the Fermi level, and states are counted down to −12 eV, or −17 for In 5s and In 5p. A shell may have gaps between its marks, so its centre is a mean and needn't be a level. Weight in a distant band can pull a mark far out, and the centre too.", "Densities of states are of both spins, and are converged to about 5%, except beside narrow peaks and in dips. Those at the Fermi level are averaged over about 0.1 eV, so beside a steep edge they take in its tail.", "The rest of the states lies in shells that aren't named, such as most elements' outer s, or in no orbital, as between the atoms. Most metals' empty p shells aren't projected on, so their neighbours' counts and shares take in part of that weight.", "The empty d shell of Sr is projected on for the shares, and not for the counts.", "The d shell of Sr is wide enough to take in part of the neighbours' states, so its weight at the Fermi level can be too high.", "These states are calculated without spin–orbit coupling, which would split Au 5d and In 5p."], "values": {"filled_shells": {"Au 5d": {"electrons_per_atom": 9.7, "centre_eV": -4.77, "lower_mark_eV": -5.7, "upper_mark_eV": -3.6}, "In 5s": {"electrons_per_atom": 1.3, "centre_eV": -5.53, "lower_mark_eV": -8.7, "upper_mark_eV": -1.3}, "In 5p": {"electrons_per_atom": 2.3, "centre_eV": -3.16, "lower_mark_eV": -7.2, "upper_mark_eV": -0.3}}, "states_at_the_fermi_level_per_eV_per_atom": 0.48, "mean_states_per_eV_per_atom_in_ranges_from_the_fermi_level": {"−1.5 to 0 eV": 0.41, "−0.3 to 0 eV": 0.51, "0 to 0.3 eV": 0.45, "0 to 1.5 eV": 0.37}, "shares_at_the_fermi_level_percent": {"In 5p": 49, "Sr 4d": 22, "Au 5d": 9, "In 5s": 5, "the rest": 15}, "states_at_the_fermi_level_per_eV_per_atom_of_its_element": {"Sr 4d": 0.52, "Au 5d": 0.11, "In 5s": 0.06, "In 5p": 0.59}}, "structure": {"cell": {"a": 4.511, "c": 12.216}, "sites": [["Sr", "2a", 0, 0, 0], ["Au", "4e", 0, 0, 0.388], ["In", "4d", 0, 0.5, 0.25]], "relaxed_in": "r²SCAN", "starting_structure": "a calculated one from the Open Quantum Materials Database"}, "ground_state": {"method": "r²SCAN", "program": "our DFT code", "energy_above_hull_meV_per_atom": 16, "magnetic_order": "none"}, "notes_on_the_results": {"notes": ["Within 1.5 eV of the Fermi level the density of states, per eV and atom and averaged over about 0.1 eV, is highest (0.52) at −0.15 eV. Within 1.5 eV of the Fermi level it is lowest (0.27) at the upper end of that range.", "The remaining notes are on the crystal's structure and ground state.", "The crystal lies 16 meV per atom above another structure of this formula, a measured one (COD 4308152) in space group Pnma."]}, "run_times": {"this_property": ["Our DFT code, r²SCAN single point with density of states, 2 runs (5 atoms, 9×9×9 k-mesh, 16×16×16 k-mesh for the density of states): 12 s each on 16 vCPUs (AMD EPYC).", "Of these, the runs added for the analysis of the shells (methods run: r²SCAN) used 3.2 vCPU-minutes.", "Of these, the runs added for the analysis of the Fermi level (methods run: r²SCAN) used 3.2 vCPU-minutes.", "A calculation may also rest on runs that weren't added for it."]}}